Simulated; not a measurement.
{"formula": "C32H30N4O10", "space_group": "P-1", "property": "band gap", "method": {"name": "HSE06, without phonons or spin–orbit coupling, but for the values that name the coupling", "program": "dft", "known_error": ""}, "notes": ["HSE06's band edges were sought on its k-mesh, at points where the ground state's bands lie at or near their edges, and where its own levels pointed to a narrower gap. So a place that symmetry doesn't fix is usually taken from those bands, and is only rough.", "Coordinates of k are in the reciprocal axes of the conventional cell."], "values": {"band_gap_eV": 3.7, "gap_type": "indirect", "valence_top_at": "zone-boundary point k = (0.5, 0.5, 0.5)", "conduction_bottom_at": "zone-boundary point k = (0, 0.5, 0)", "least_direct_gap_eV": 3.79, "least_direct_gap_at": "near k = (0.26, −0.26, 0.18)", "band_gap_with_spin_orbit_eV": 3.7}, "structure": {"cell": {"a": 7.692, "b": 9.747, "c": 10.537, "alpha": 82.74, "beta": 67.11, "gamma": 73.21}, "sites": [["C", "2i", -0.0001, 0.3167, 0.412], ["C", "2i", 0.0502, 0.7532, 0.3544], ["C", "2i", 0.096, 0.1189, 0.5989], ["C", "2i", 0.1017, 0.6543, 0.4476], ["C", "2i", 0.1159, 0.7135, 0.9718], ["C", "2i", 0.1595, 0.0159, 0.6912], ["C", "2i", 0.1831, 0.0962, 0.4548], ["C", "2i", 0.2414, 0.5676, 0.9902], ["C", "2i", 0.3017, 0.8939, 0.6423], ["C", "2i", 0.3265, 0.963, 0.4035], ["C", "2i", 0.386, 0.8637, 0.4988], ["C", "2i", 0.397, 0.2886, 0.6922], ["C", "2i", 0.4352, 0.5752, 0.9927], ["C", "2i", 0.4532, 0.3578, 0.141], ["C", "2i", 0.4682, 0.1857, 0.7781], ["C", "2i", 0.471, 0.2643, 0.5531], ["H", "2i", 0.029, 0.6055, 0.6658], ["H", "2i", 0.0941, 0.0374, 0.8006], ["H", "2i", 0.1099, 0.186, 0.0726], ["H", "2i", 0.1205, 0.7351, 0.2443], ["H", "2i", 0.1567, 0.5201, 0.0859], ["H", "2i", 0.2147, 0.5557, 0.4133], ["H", "2i", 0.2195, 0.9642, 0.0392], ["H", "2i", 0.266, 0.4979, 0.9084], ["H", "2i", 0.2865, 0.386, 0.7358], ["H", "2i", 0.3537, 0.816, 0.711], ["H", "2i", 0.3013, 0.0133, 0.138], ["H", "2i", 0.2917, 0.224, 0.2164], ["H", "2i", 0.4147, 0.2016, 0.8883], ["H", "2i", 0.4104, 0.6405, 0.078], ["H", "2i", 0.4224, 0.3404, 0.4814], ["O", "2i", 0.0223, 0.29, 0.0698], ["O", "2i", 0.141, 0.8245, 0.996], ["O", "2i", 0.25, 0.0449, 0.0632], ["O", "2i", 0.3791, 0.2598, 0.1232], ["O", "2i", 0.4333, 0.3968, 0.2528], ["N", "2i", 0.1372, 0.1972, 0.3644], ["N", "2i", 0.398, 0.9362, 0.2676]], "relaxed_in": "r²SCAN+rVV10", "starting_structure": "a measured one from the Crystallography Open Database"}, "ground_state": {"method": "r²SCAN+rVV10", "program": "dft", "energy_above_hull_meV_per_atom": 170, "band_gap_eV": 3.03, "magnetic_order": "none"}, "notes_on_the_results": {"notes": ["Spin–orbit coupling doesn't change the gap in r²SCAN on this structure, and so is taken not to change HSE06's.", "The remaining notes are on the crystal's structure and ground state.", "Its volume ends 7% smaller than in the measured structure from which it began. The calculation leaves out thermal and zero-point expansion."]}, "run_times": {"this_property": ["HSE06 single point with band energies (76 atoms, 12 k-points, bands at 7 k-points): 67 s on 32 vCPUs (Intel Xeon).", "r²SCAN single point, 2 runs (76 atoms): 7 s (18 k-points) and 16 s (75 k-points) on 16 vCPUs (AMD EPYC).", "r²SCAN single point with band energies, 3 runs (76 atoms, 18 k-points): from 12 s (bands at 30 k-points) to 33 s (bands at 96 k-points) on 16 vCPUs (AMD EPYC), summing to 66 s.", "r²SCAN+SOC single point with band energies (76 atoms, 18 k-points, with a search for the band edges over many further k-points): 21 s on 16 vCPUs (AMD EPYC).", "Together these used 65 vCPU-minutes.", "Of these, the runs added for a study of the band edges with spin–orbit coupling (methods run: r²SCAN, r²SCAN+SOC) used 29 vCPU-minutes.", "A calculation may also rest on runs that weren't added for it."]}}